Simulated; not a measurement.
{"formula": "LaBr2", "space_group": "P6_3/mmc", "property": "magnetic ground state among collinear orders", "method": {"name": "r²SCAN+rVV10", "program": "dft", "known_error": "On insulators without a U in our tests, it told rightly whether a magnet has a net moment or is an antiferromagnet in 124 of 135, missed measured ordered moments by 0.4 μB on average, and gave an order to 9 of 22 that really have none. Its competing phases and elements may have used one too. Put on one zero, their energies agreed within 0.13 meV per atom in nine of ten, but about one magnetic run in fifty ended in another state."}, "notes": ["The moments are spins alone, and a site's is that within a sphere whose radius is about 0.4 of its atom's shortest bond."], "caution": "Some of these results are doubtful; see the notes after them.", "values": {"magnetic_order": "antiferromagnetic", "kind_of_order_is_decided_in_this_method": false, "net_moment_μB_per_formula_unit": 0.0, "site_moments_μB": {"La": [0.34, -0.34]}, "list_of_orders": [{"order": "the ground state's order (spins opposed in all of the La–La pairs at 6.93 Å and none at 7.09 Å)", "energy_meV_per_magnetic_atom": -0.1}, {"order": "spins opposed in half of the La–La pairs at 6.93 Å and none at 7.09 Å", "energy_meV_per_magnetic_atom": -0.1}, {"order": "parallel spins", "energy_meV_per_magnetic_atom": 0}, {"order": "spins opposed in half of the La–La pairs at 6.93 Å and all at 7.09 Å (0.3 μB on only half of the La)", "energy_meV_per_magnetic_atom": 11.3}]}, "structure": {"cell": {"a": 4.094, "c": 13.86}, "sites": [["La", "2b", 0, 0, 0.25], ["Br", "4f", "1/3", "2/3", 0.1109]], "relaxed_in": "r²SCAN+rVV10", "starting_structure": "a measured one from the Crystallography Open Database"}, "ground_state": {"method": "r²SCAN+rVV10", "program": "dft", "energy_above_hull_meV_per_atom": 19}, "notes_on_the_results": {"notes": ["By their coarse meshes of k-points, the list's energies can be several meV off.", "The magnetic order is undecided, since the lowest states are too close to rank with confidence. One of them has a net moment of 1.0 μB per formula unit, and the values are for another. Spins are parallel out to 4.09 Å, and opposed in all of the La–La pairs at 6.93 Å and in none at 7.09 Å. The spins form alternating (001) layers, 6.9 Å apart.", "This is the lowest state found from ten collinear starts. The list's distances and energies, per La, are from rougher runs with fewer k-points, on the structure relaxed from parallel spins. With the full k-points, and relaxed only where that promised a gain, this state lies 0.1 meV per La below parallel spins. Relaxing this order promised next to no gain, so its structure is the one to which the parallel start relaxed. The gap depends on the order: in r²SCAN+rVV10 and on the same k-points, another state, with a net moment of 1.0 μB per formula unit, has a gap that is 0.08 eV narrower. In the rougher runs, an opposed order at −0.1 meV per La has a gap in r²SCAN+rVV10 that is 0.18 eV wider than parallel spins'. The list leaves out the state without moments, which lies at +304.", "At its size, the gap in r²SCAN+rVV10 is typically 20 to 40% too narrow, by our tests, and can be under half the real one."]}}